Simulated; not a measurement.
{"formula": "BaPtGa4", "space_group": "Cmcm", "property": "optical response and colour of a metal", "method": {"name": "r²SCAN", "program": "dft", "known_error": "In our tests on 21 metals, its reflectance near 633 nm missed the measured one by 4 percentage points in the median, but by 19 to 28 in copper, TiN and AuAl₂, and in an earlier test by 38 in VN."}, "notes": ["The spectrum is that of independent particles, without local fields or spin–orbit coupling. The free electrons' damping isn't calculated, but taken as 0.1 eV. The transitions between bands are smeared by 0.1 eV, and their lifetimes, which would smooth peaks and dips, are left out.", "A reflectance is a flat surface's at normal incidence, and the colour is that of its mirror reflection in daylight. They and ε are means over polarisations. The film is free-standing and has that mean ε, and the sunlight is AM1.5G. The sphere is far smaller than the wavelength, and a value for a range is a mean over photon energy.", "The lowest plasmon is taken as the first energy at which ε₁ rises through zero with an ε₂ under 2, or under 5 if that zero is sharp. The strongest peak of energy loss can lie far higher. Over 8 eV ε₁ often grazes zero, so the plasmon can be many eV wide, and another zero could have counted. Its energy hasn't been tested against measurement."], "values": {"unscreened_plasma_energy_of_free_electrons_eV": 4.51, "least_unscreened_plasma_energy_over_polarisations_eV": 3.35, "polarisation_of_plasmon_and_onset": "along a", "lowest_plasmon_eV": 12.48, "interband_onset_eV": null, "reflectance_percent": {"450 nm": 62, "550 nm": 66, "633 nm": 70, "650 nm": 71}, "permittivity_at_633_nm": {"ε1": -14, "ε2": 20}, "interband_ε2": {"0.5 eV": 89, "0.75 eV": 65, "1 eV": 45, "1.25 eV": 41, "1.5 eV": 33, "2 eV": 19, "3 eV": 8.9, "5 eV": 5.5}, "plasmonic_quality_−ε1/ε2_at_633_nm": 0.72, "colour_CIELAB": {"L*": 85, "a*": 1, "b*": 4, "C*": 4}, "sunlight_absorbed_by_an_opaque_piece_percent": 30, "daylight_through_a_10_nm_film_percent": 24, "width_of_hyperbolic_range_eV": 0.0, "absorption_of_a_small_sphere_in_water_um2_per_um3": {"400 to 700 nm": 18, "700 to 1350 nm": 3.5}, "mean_interband_ε2_from_800_to_2500_nm": 52}, "structure": {"cell": {"a": 4.417, "b": 16.788, "c": 6.863}, "sites": [["Ba", "4c", 0, 0.3824, 0.25], ["Pt", "4c", 0, 0.7192, 0.25], ["Ga", "4a", 0, 0, 0], ["Ga", "4c", 0, 0.5718, 0.25], ["Ga", "8f", 0, 0.1903, 0.0553]], "relaxed_in": "r²SCAN", "starting_structure": "a calculated one from the Alexandria database"}, "ground_state": {"method": "r²SCAN", "program": "dft", "energy_above_hull_meV_per_atom": 116, "magnetic_order": "none"}, "notes_on_the_results": {"notes": ["The free electrons' plasma energy is 4.51 eV (5.6 along a, 3.3 along b and 4.3 along c). The plasmon is given for light polarised along a, where the crystal conducts best. With the transitions between bands, the lowest plasmon lies at 12.48 eV, where that polarisation's ε₁ rises through zero and ε₂, with the free electrons' part, is 0.77.", "For light polarised along a, the ε₂ of the transitions between bands is already over 1 at 0.3 eV, the lowest energy that is looked at, so no onset is given. A clear window, in which it stays under 1 just above the plasmon, is looked for only where the plasmon lies under 5 eV.", "At 633 nm, depending on the polarisation, it reflects 71% along a, 71% along b and 69% along c, a contrast of 2 points.", "The absorption of a small sphere of it in water has no strong, clear peak between 0.5 and 5 eV, but rises to 90 μm² per μm³ by 5 eV. The sphere's plasmon needs ε₁ near −3.5 and a small ε₂.", "From 0.74 eV to 1.09 eV, ε₁ is negative for one polarisation and positive for another. But to count as hyperbolic it has to be larger in size than ε₂ in both, and no such range is 0.05 eV wide. Within that stretch it comes nearest at 0.92 eV, where ε is −40 + 45i along a, 2.4 + 58i along b and −35 + 52i along c."]}, "run_times": {"this_property": ["r²SCAN single point with independent-particle optics (12 atoms, 240 k-points, 120-point k-mesh for the optics, 175 bands, k·p interpolation between the k-points): 3.0 min on 4 vCPUs (Intel Xeon)."]}}